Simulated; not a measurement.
{"formula": "TiBi2", "space_group": "Fddd", "property": "orbital make-up of the electronic states", "method": {"name": "r²SCAN, with Löwdin's projections of the states", "program": "our DFT code", "known_error": "In our tests on 61 crystals, our DFT code and VASP agreed within 0.05 eV on a centre and 1 point on a share nine times in ten, but another choice of orbitals often changes a share by 10 to 60% of itself, and typically moves a centre by 0.1 eV, or by 0.3 for an early metal's d and 0.7 for a metal's p."}, "notes": ["Our DFT code projects the states on free atoms' orbitals, made orthogonal by Löwdin's method, and our own script averages over energy, so counts and shares are approximate.", "A shell's centre is the mean energy of the middle 80% of its filled states, over all its element's atoms, and its marks are the means around their 10% and 90% points. Its count includes its share of the bonds, so a formally empty shell has one too.", "Energies are from the Fermi level, and states are counted down to −17 eV. A shell may have gaps between its marks, so its centre is a mean and needn't be a level. Weight in a distant band can pull a mark far out, and the centre too.", "Densities of states are of both spins, and are converged to about 5%, except beside narrow peaks and in dips. Those at the Fermi level are averaged over about 0.1 eV, so beside a steep edge they take in its tail.", "The rest of the states lies in shells that aren't named, such as most elements' outer s, or in no orbital, as between the atoms. Most metals' empty p shells aren't projected on, so their neighbours' counts and shares take in part of that weight.", "These states are calculated without spin–orbit coupling, which would split Bi 6p."], "structure": {"origin_choice": 2, "cell": {"a": 5.798, "b": 10.242, "c": 19.638}, "sites": [["Ti", "16g", 0.125, 0.125, 0.2513], ["Bi", "16f", 0.125, 0.292, 0.125], ["Bi", "16g", 0.125, 0.125, 0.5467]], "relaxed_in": "r²SCAN", "starting_structure": "a calculated one from the Open Quantum Materials Database"}, "values": {"filled_shells": {"Ti 3d": {"electrons_per_atom": 3.0, "centre_eV": -1.6, "lower_mark_eV": -4.6, "upper_mark_eV": -0.4}, "Bi 6s": {"electrons_per_atom": 1.8, "centre_eV": -11.27, "lower_mark_eV": -12.9, "upper_mark_eV": -7.5}, "Bi 6p": {"electrons_per_atom": 3.3, "centre_eV": -3.16, "lower_mark_eV": -6.5, "upper_mark_eV": -1.0}}, "states_at_the_fermi_level_per_eV_per_atom": 0.4, "mean_states_per_eV_per_atom_in_ranges_from_the_fermi_level": {"−1.5 to 0 eV": 0.65, "−0.3 to 0 eV": 0.37, "0 to 0.3 eV": 0.61, "0 to 1.5 eV": 1.02}, "shares_at_the_fermi_level_percent": {"Ti 3d": 53, "Bi 6p": 39, "Bi 6s": 3, "the rest": 4}, "states_at_the_fermi_level_per_eV_per_atom_of_its_element": {"Ti 3d": 0.64, "Bi 6s": 0.019, "Bi 6p": 0.23}}, "ground_state": {"method": "r²SCAN", "program": "our DFT code", "energy_above_hull_meV_per_atom": 2, "magnetic_order": "none"}, "notes_on_the_results": {"notes": ["Within 1.5 eV of the Fermi level the density of states, per eV and atom and averaged over about 0.1 eV, is highest (1.46) at +1.15 eV. Within 1.5 eV of the Fermi level it is lowest (0.34) at −0.10 eV."]}, "run_times": {"this_property": ["Our DFT code, r²SCAN single point with density of states (12 atoms, 7×7×7 k-mesh, 14×14×14 k-mesh for the density of states): 54 s on 16 vCPUs (AMD EPYC)."]}}